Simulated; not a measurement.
{"formula": "Bi7Ta3O18", "space_group": "P1", "property": "surface energy and band edges", "of": {"face": "(0 1 -1)", "terminations": ["O (out of BiO), with O at 0.16 Å and Ta at 0.25 Å beneath it as cut", "Bi (out of BiO), with O at 0.22 Å and Bi at 0.53 Å beneath it as cut"]}, "method": {"name": "r²SCAN on a slab", "program": "dft"}, "notes": ["The cut shares one plane's atoms unevenly between the two sides, and a face that ends in a whole plane can have very different values.", "The slab's two sides differ, so its energy and stress are their means, and any pair of numbers is in the order of the terminations.", "The slab is bare and stoichiometric. A learned potential (PET-OMat) chose its cut.", "The values leave out spin–orbit coupling.", "The remaining notes are on the crystal's structure and ground state.", "With spin–orbit coupling a gap in r²SCAN is usually too narrow, so it needn't be nearer the real one than the gap without."], "caution": "Some of these results are doubtful; see the notes after them.", "values": {"mean_surface_energy_J_per_m2": null, "ionisation_energy_eV": null, "electron_affinity_eV": null}, "structure": {"cell": {"a": 6.655, "b": 7.613, "c": 16.687, "alpha": 103.15, "beta": 94.23, "gamma": 90.06}, "sites": [["Bi", "1a", 0, 0, 0], ["Bi", "1a", 0.0025, 0.4811, 0.9764], ["Bi", "1a", 0.132, 0.0336, 0.5845], ["Bi", "1a", 0.1297, 0.5413, 0.6197], ["Bi", "1a", 0.2998, 0.9045, 0.7992], ["Bi", "1a", 0.3573, 0.3889, 0.7959], ["Bi", "1a", 0.4681, 0.7556, 0.016], ["Bi", "1a", 0.4751, 0.2534, 0.0173], ["Bi", "1a", 0.6162, 0.8046, 0.616], ["Bi", "1a", 0.6292, 0.2927, 0.5884], ["Bi", "1a", 0.669, 0.0984, 0.2009], ["Bi", "1a", 0.7206, 0.5939, 0.1897], ["Bi", "1a", 0.9013, 0.7033, 0.4116], ["Bi", "1a", 0.9587, 0.2159, 0.4048], ["Ta", "1a", 0.1915, 0.8427, 0.188], ["Ta", "1a", 0.1952, 0.341, 0.1902], ["Ta", "1a", 0.418, 0.4611, 0.4167], ["Ta", "1a", 0.4237, 0.9566, 0.4119], ["Ta", "1a", 0.828, 0.6462, 0.7936], ["Ta", "1a", 0.8334, 0.1417, 0.7908], ["O", "1a", 0.1228, 0.579, 0.7598], ["O", "1a", 0.1276, 0.1781, 0.7781], ["O", "1a", 0.1179, 0.505, 0.434], ["O", "1a", 0.1239, 0.9272, 0.4443], ["O", "1a", 0.1348, 0.5978, 0.2007], ["O", "1a", 0.1625, 0.3143, 0.0606], ["O", "1a", 0.1655, 0.739, 0.0616], ["O", "1a", 0.2421, 0.0777, 0.1605], ["O", "1a", 0.2882, 0.8222, 0.6656], ["O", "1a", 0.303, 0.9275, 0.2993], ["O", "1a", 0.3086, 0.9812, 0.9652], ["O", "1a", 0.3179, 0.3677, 0.2978], ["O", "1a", 0.316, 0.4717, 0.9347], ["O", "1a", 0.333, 0.3243, 0.6473], ["O", "1a", 0.3575, 0.2192, 0.4375], ["O", "1a", 0.4568, 0.9779, 0.5372], ["O", "1a", 0.4601, 0.563, 0.5369], ["O", "1a", 0.4711, 0.6983, 0.3952], ["O", "1a", 0.4912, 0.3664, 0.156], ["O", "1a", 0.4913, 0.7872, 0.1577], ["O", "1a", 0.5472, 0.1005, 0.8026], ["O", "1a", 0.553, 0.7032, 0.8035], ["O", "1a", 0.6449, 0.0378, 0.0725], ["O", "1a", 0.6947, 0.0068, 0.4012], ["O", "1a", 0.6992, 0.4034, 0.4058], ["O", "1a", 0.7378, 0.5294, 0.0644], ["O", "1a", 0.7766, 0.5397, 0.6687], ["O", "1a", 0.7744, 0.1382, 0.6723], ["O", "1a", 0.798, 0.41, 0.8208], ["O", "1a", 0.8812, 0.7813, 0.5385], ["O", "1a", 0.8872, 0.8817, 0.764], ["O", "1a", 0.9038, 0.1604, 0.912], ["O", "1a", 0.9113, 0.8939, 0.197], ["O", "1a", 0.9153, 0.2987, 0.2016], ["O", "1a", 0.9311, 0.7474, 0.9066], ["O", "1a", 0.9693, 0.2572, 0.533]], "relaxed_in": "r²SCAN", "starting_structure": "a measured one from the Crystallography Open Database", "slab": {"atoms": 168, "thickness_A": 22.2, "surface_cell": {"a": 6.66, "b": 16.69, "gamma": 85.7}}}, "ground_state": {"method": "r²SCAN", "program": "dft", "energy_above_hull_meV_per_atom": 3, "magnetic_order": "none"}, "notes_on_the_results": {"notes": ["As cut, the slab has an electric field inside, from a polar cut or from charge that passes between its sides, and it wasn't relaxed. Another termination of this face needn't have one. Such a field tilts a slab's levels, and makes its energy depend on its thickness. So its figures are unreliable, and none is given as a value.", "The cut breaks 11.7 Bi–O (2.22 to 2.64 Å) and 2.7 Ta–O (1.97 to 2.00 Å) bonds per nm², besides 0.9 Bi–O (2.70 Å) contacts, for the two new faces together.", "The remaining notes are on the crystal's structure and ground state.", "The ground state's band edges weren't searched for again with spin–orbit coupling, so its gap with that may be too wide.", "Without spin–orbit coupling, a wide gap in r²SCAN of an oxide of Bi is typically within about 10% of the measured edge of absorption."], "on_the_method": {"known_error": "None applies, since it gives no value."}}, "run_times": {"this_property": ["The learned potential PET-OMat, first guess at the structure, which DFT may not use (56 atoms): 16 s on 4 vCPUs (Intel Xeon).", "The learned potential PET-OMat, screening and relaxations of candidate slabs, 6 runs: from 3.8 min (at most 128 atoms, 1 face) to 25 min (at most 128 atoms, 9 faces) on 16 vCPUs, summing to 53 min.", "r²SCAN single point, 32 runs: from 24 s (56 atoms, 32 k-points) to 23 min (168 atoms, 32 k-points, cell with vacuum) on 16 vCPUs, summing to 4.4 h.", "r²SCAN single point, 2 runs (56 atoms, 24 k-points): 2.2 to 3.5 min each on 4 vCPUs (Intel Xeon).", "r²SCAN relaxation in a fixed cell, 2 runs (3 k-points, cell with vacuum): 4.0 min (112 atoms, 10 steps) and 9.8 min (168 atoms, 20 steps) on 16 vCPUs (Intel Xeon).", "r²SCAN single point with band energies, 3 runs: from 19 s (56 atoms, 9 k-points, bands at 1 k-point) to 6.6 min (168 atoms, 8 k-points, bands at 17 k-points, cell with vacuum) on 16 vCPUs, summing to 7.4 min.", "HSE06 single point with band energies (56 atoms, 9 k-points, bands at 3 k-points): 2.2 min on 32 vCPUs (Intel Xeon).", "Together these used 92 vCPU-hours.", "These runs were for 11 cuts of its faces together."]}}